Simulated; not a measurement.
{"formula": "Rb4Hf3S14", "space_group": "C2/c", "property": "refractive index and optical absorption", "method": {"name": "r²SCAN+rVV10 by independent particles, moved to HSE06's gap, without excitons, local fields, phonons or spin–orbit coupling", "program": "dft", "known_error": "In our tests on 54 crystals with direct gaps over 1.2 eV, it missed the refractive index measured below the gap by 3% on average, while Abbe numbers were about a quarter too high, and absorption near the edge was often only half the measured."}, "notes": ["The onsets share the error of HSE06's gap. In our tests on 150 semiconductors to which it gave 1 to 4 eV, HSE06 missed the measured gap by 0.3 eV on average, and was up to about 1 eV too narrow in ionic ones.", "The remaining notes are on the crystal's structure and ground state.", "The gap in r²SCAN+rVV10 is typically 20 to 30% too narrow, by our tests."], "values": {"refractive_index_at_long_wavelengths": 2.25, "electronic_permittivity": 5.06, "refractive_index_at_589_nm": 2.38, "refractive_index_at_589_nm_by_polarisation": {"at 4° from c": 2.3, "along b": 2.32, "nearly perpendicular to the bc plane": 2.53}, "birefringence_at_long_wavelengths": 0.173, "birefringence_at_589_nm": 0.229, "abbe_number": 10, "onset_of_direct_absorption_at_1_per_μm_eV": 2.87, "onset_above_band_gap_eV": 0.02, "onset_of_direct_absorption_at_10_per_μm_eV": 3.62, "direct_absorption_at_589_nm_per_μm": 0, "efficiency_of_an_ideal_solar_cell_0.5_μm_thick_by_direct_absorption_percent": 6.0}, "structure": {"cell": {"a": 21.517, "b": 8.192, "c": 13.322, "beta": 111.12}, "sites": [["Rb", "8f", 0.0638, 0.2417, 0.1458], ["Rb", "8f", 0.2051, 0.3196, 0.6106], ["Hf", "4e", 0, 0.7381, 0.25], ["Hf", "8f", 0.1681, 0.2494, 0.9119], ["S", "8f", 0.0428, 0.344, 0.6017], ["S", "8f", 0.0675, 0.0759, 0.9183], ["S", "8f", 0.0847, 0.4886, 0.8689], ["S", "8f", 0.098, 0.1591, 0.7035], ["S", "8f", 0.1436, 0.0584, 0.3935], ["S", "8f", 0.1702, 0.4759, 0.3313], ["S", "8f", 0.219, 0.2861, 0.1054]], "relaxed_in": "r²SCAN+rVV10", "starting_structure": "a measured one from the Crystallography Open Database"}, "ground_state": {"method": "r²SCAN+rVV10", "program": "dft", "energy_above_hull_meV_per_atom": 0, "magnetic_order": "none"}, "notes_on_the_results": {"notes": ["Every transition is moved up by 0.68 eV, which makes the least direct gap 2.87 eV, as in HSE06. The band gap in HSE06 is 2.85 eV, and without phonons nothing is absorbed between the two.", "The transition across r²SCAN+rVV10's least direct gap, at Γ, is weak: its Kane energy 2|p|²/m is 0.82 eV, as a mean over polarisations. The first transition at that point whose mean Kane energy is 1 eV or more lies 1.28 eV higher.", "Some polarisation reaches 1 per μm at 2.87 eV, and at 3.12 eV all of them do, a spread of 0.25 eV. The first polarisation lies at 38° from a and the last along b, 90° apart.", "Up to 10 eV, the mean ε₂, smoothed by 0.1 eV, has peaks of 1.2 at 3.0 eV, 5.4 at 5.3 eV, 6.0 at 6.4 eV and 6.0 at 7.5 eV.", "The mean indices, the absorption, its onsets and the efficiency are from n and k averaged over the three principal polarisations, whose permittivities are the eigenvalues of the complex tensor. The electronic permittivity is the mean of those eigenvalues in the static limit, and so needn't be the mean index squared.", "Sunlight (AM1.5G) offers 2.7 mA/cm² above the band gap of 2.85 eV, of which a film 500 nm thick on a mirror, with no reflection at its front, absorbs 2.6. With only the radiative loss of a perfect absorber with that gap, a film's efficiency would be 6.0%."]}, "run_times": {"this_property": ["HSE06 single point with band energies (42 atoms, 9 k-points, bands at 5 k-points): 67 s on 32 vCPUs (AMD EPYC).", "r²SCAN+rVV10 single point with independent-particle optics (42 atoms, 20 k-points, 424 bands, k·p interpolation between the k-points): 2.3 min on 16 vCPUs (Intel Xeon).", "r²SCAN+rVV10 single point with independent-particle optics (42 atoms, 20 k-points, 1 k-point for the optics, 104 empty bands): 75 s on 16 vCPUs (Intel Xeon).", "Together these used 92 vCPU-minutes."]}}